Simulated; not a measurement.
{"formula": "C10H8CdCl2N2", "space_group": "Pban", "property": "surface energy and band edges", "of": {"face": "(1 2 0)", "termination": "H, with CH (out of C4H) at 1.04 Å, CNCl at 1.66 Å, H at 1.91 Å, H at 2.67 Å, 3 C (out of C4H) at 2.97 Å, H at 3.13 Å, Cd at 3.31 Å, H at 3.49 Å, C4H at 3.67 Å and CNCl at 4.33 Å beneath it as cut"}, "method": {"name": "r²SCAN+rVV10 on a slab", "program": "dft"}, "notes": ["The cut isn't flat, but goes round some atoms.", "The cut breaks 2.0 N–Cd (2.34 Å) bonds per nm², besides 8.2 H–Cl (2.59 Å) contacts, for the two new faces together.", "The slab is bare and stoichiometric. A learned potential (PET-OMat) chose its cut and starting positions, from which r²SCAN+rVV10 relaxed it.", "The remaining notes are on the crystal's structure and ground state.", "The gap in r²SCAN+rVV10 is typically 20 to 30% too narrow, by our tests."], "caution": "Some of these results are doubtful; see the notes after them.", "values": {"surface_energy_J_per_m2": null, "ionisation_energy_eV": null, "electron_affinity_eV": null}, "structure": {"origin_choice": 2, "cell": {"a": 11.729, "b": 12.008, "c": 3.721}, "sites": [["N", "4g", 0.0506, 0.25, 0], ["H", "8m", 0.0429, 0.0869, 0.1677], ["H", "8m", 0.1686, 0.5783, 0.1708], ["Cd", "2a", 0.25, 0.25, 0], ["C", "4g", 0.6872, 0.25, 0], ["C", "8m", 0.0079, 0.6585, 0.0904], ["C", "8m", 0.1258, 0.6545, 0.0914], ["Cl", "4j", 0.25, 0.094, 0.5]], "relaxed_in": "r²SCAN+rVV10", "starting_structure": "a measured one from the Crystallography Open Database", "slab": {"atoms": 92, "thickness_A": 10.7, "surface_cell": {"a": 3.72, "b": 26.35, "gamma": 90.0}}}, "ground_state": {"method": "r²SCAN+rVV10", "program": "dft", "energy_above_hull_meV_per_atom": 189, "magnetic_order": "none"}, "notes_on_the_results": {"notes": ["More than 3.5 Å below the face, neighbouring atoms move 1.0 Å against each other as the slab relaxes, so it may no longer be a piece of this crystal. So its figures are unreliable, and none is given as a value."], "on_the_method": {"known_error": "None applies, since it gives no value."}}, "run_times": {"this_property": ["The learned potential PET-OMat, first guess at the structure, which DFT may not use (46 atoms): 11 s on 4 vCPUs (Intel Xeon).", "The learned potential PET-OMat, screening and relaxations of candidate slabs, 4 runs: from 2.4 min (at most 128 atoms, 1 face) to 22 min (at most 200 atoms, 9 faces) on 16 vCPUs (AMD EPYC), summing to 38 min.", "r²SCAN+rVV10 relaxation in a fixed cell, 5 runs (cell with vacuum): from 8 s (46 atoms, 10 k-points, 5 steps) to 8.0 min (276 atoms, 4 k-points, 12 steps) on 16 vCPUs, summing to 15 min.", "r²SCAN+rVV10 single point, 10 runs: from 11 s (92 atoms, 12 k-points, cell with vacuum) to 2.6 min (276 atoms, 4 k-points, cell with vacuum) on 16 vCPUs, summing to 6.5 min.", "r²SCAN+rVV10 single point with band energies, 2 runs (cell with vacuum): 20 s (92 atoms, 12 k-points, bands at 26 k-points) and 5.9 min (276 atoms, 4 k-points, bands at 12 k-points) on 16 vCPUs.", "r²SCAN+rVV10 single point with band energies (46 atoms, 12 k-points, bands at 1 k-point): 20 s on 4 vCPUs (Intel Xeon).", "HSE06 single point with band energies (46 atoms, 12 k-points, bands at 1 k-point): 24 s on 16 vCPUs (AMD EPYC).", "HSE06 single point, 2 runs (cell with vacuum): 63 s (46 atoms, 8 k-points) and 1.8 min (184 atoms, 2 k-points) on 16 vCPUs.", "Together these used 18 vCPU-hours.", "These runs were for 3 cuts of its faces together."]}}